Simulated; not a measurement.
{"formula": "SrIrSn", "space_group": "C2/m", "property": "plasma frequency and Fermi velocity", "method": {"name": "r²SCAN", "program": "The DFT code and BoltzTraP2 26.3.1", "known_error": "In our tests on 28 metals, its plasma frequencies missed the measured ones by 13% in the median and were mostly too high, most of all in the magnets Fe and FeSn, at 1.7 and 2.6 times the measured."}, "notes": ["BoltzTraP2 interpolated the bands from 2659 irreducible k-points. The sums over the Fermi surface are at 300 K, without spin–orbit coupling. The plasma frequency is Drude's, unscreened. All electrons are taken to have one mean free path λ, which isn't calculated. Correlations that make electrons heavier are left out."], "structure": {"cell": {"a": 12.333, "b": 4.546, "c": 5.759, "beta": 100.92}, "sites": [["Sr", "4i", 0.1222, 0, 0.3323], ["Ir", "4i", 0.2059, 0, 0.8889], ["Sn", "4i", 0.405, 0, 0.174]], "relaxed_in": "r²SCAN", "starting_structure": "a calculated one from the Alexandria database"}, "values": {"plasma_frequency_eV": 2.88, "rms_fermi_velocity_1e5_m_per_s": 4.99, "resistivity_times_mean_free_path_1e-16_ohm_m2": 30.9, "lowest_plasma_frequency_eV": 1.17, "highest_plasma_frequency_eV": 4.47, "resistivity_times_mean_free_path_along_best_axis_1e-16_ohm_m2": 13.5, "resistivity_times_mean_free_path_along_worst_axis_1e-16_ohm_m2": 127}, "ground_state": {"method": "r²SCAN", "program": "dft", "energy_above_hull_meV_per_atom": 40, "magnetic_order": "none"}, "notes_on_the_results": {"notes": ["The plasma frequency is 4.47 eV along b, 1.89 at 4° from the normal to the bc plane and 1.17 at 4° from c, with a root mean square of 2.88. On their own k-mesh, these sums have 0.34 states per eV and atom at the Fermi level.", "The resistivity times λ is 13.5 × 10⁻¹⁶ Ω m² along b, 67.2 at 7° from the normal to the bc plane and 127 at 7° from c, with a harmonic mean of 30.9."]}, "run_times": {"this_property": ["r²SCAN single point with band energies, 8 runs (6 atoms, 360 k-points): from 9 s (bands at 139 k-points) to 24 s (bands at 1,329 k-points) on 16 vCPUs (AMD EPYC), summing to 2.1 min.", "BoltzTraP2, band interpolation and Boltzmann transport, 4 runs (6 atoms, 4 bands): from 4 s (139 irreducible k-points) to 48 s (2,659 irreducible k-points) on 4 vCPUs (AMD EPYC), summing to 65 s.", "Together these used 38 vCPU-minutes."]}}